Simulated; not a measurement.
{"formula": "K2NiBr2Cl2", "space_group": "Fmmm", "property": "electric field gradients and quadrupole couplings", "method": {"name": "r²SCAN+U+rVV10 (U = 2.4 eV on Ni)", "program": "our DFT code", "known_error": "In our tests on 74 crystals, none a known magnet or with a U, 83 quadrupole couplings lay typically 10% from the measured ones, but small ones can be far off, and in four salts with nearly degenerate d orbitals Fe's Mössbauer splittings were mostly 1.6 to 3 times too large."}, "notes": ["The gradients are for atoms at rest. Vzz is the tensor's principal value of largest size. A coupling is the size of eQVzz/h, for the isotope's tabulated quadrupole moment Q (Stone, IAEA, INDC(NDS)-0833, 2021).", "The gradient at Ni is less sure than the known error says. In our repeats of gradients over 0.3 × 10²¹ V/m² that passed our other checks, our DFT code's and VASP's sizes differed by over a quarter at 17 of 48 sites of Ni and 12 of 44 of Ir, against 4% of all others.", "The gradients are those of the magnetic state, whose order, uneven filling of the orbitals or slight distortion can give a site a gradient or an asymmetry that the structure's symmetry forbids. Where it makes a site's atoms differ, the largest is given. An NQR line leaves out the hyperfine field of that order, which would split it.", "The remaining notes are on the crystal's structure and ground state.", "In our tests on five chlorides and bromides, the gap in r²SCAN with a U was up to 1.5 eV too narrow.", "r²SCAN+U+rVV10 can choose the wrong magnetic order, or give one to a crystal that really has none."], "caution": "The crystal's structure or ground state is in some doubt; see the notes after the results.", "structure": {"cell": {"a": 8.067, "b": 9.531, "c": 10.919}, "sites": [["K", "8f", 0.25, 0.25, 0.25], ["Ni", "4a", 0, 0, 0], ["Br", "8h", 0, 0.2608, 0], ["Cl", "8i", 0, 0, 0.2109]], "relaxed_in": "r²SCAN+U+rVV10 (U = 2.4 eV on Ni)", "starting_structure": "a calculated one from the Alexandria database"}, "values": {"sites": {"K": {"Vzz_1e21_V_per_m2": 0.46, "asymmetry": 0.24, "isotope": "39K", "quadrupole_coupling_size_MHz": 0.667, "highest_NQR_line_MHz": 0.336}, "Ni": {"Vzz_1e21_V_per_m2": 20.5, "asymmetry": 0.15, "isotope": "61Ni", "quadrupole_coupling_size_MHz": 80.1, "highest_NQR_line_MHz": 40.2}, "Br": {"Vzz_1e21_V_per_m2": 21.7, "asymmetry": 0.25, "isotope": "79Br", "quadrupole_coupling_size_MHz": 162, "highest_NQR_line_MHz": 81.7}, "Cl": {"Vzz_1e21_V_per_m2": 9.8, "asymmetry": 0.45, "Vzz_axis": "along c (towards a neighbouring Ni)", "isotope": "35Cl", "quadrupole_coupling_size_MHz": 19.4, "highest_NQR_line_MHz": 10.0}}}, "ground_state": {"method": "r²SCAN+U+rVV10", "program": "our DFT code", "energy_above_hull_meV_per_atom": 128, "magnetic_order": "antiferromagnetic"}, "notes_on_the_results": {"notes": ["By Löwdin's projections, Cl's p orbital along the axis of Vzz holds 1.79 electrons, and the two across it 1.95 each on average. These counts move charge from anions to cations, so they compare only between sites with like neighbours, and to about 0.03 electron. In our tests an imbalance of under 0.2 electron followed the gradient poorly.", "The remaining notes are on the crystal's structure and ground state.", "The electrons with a U may settle in several states, and this is the lowest that a search found in this cell."]}, "run_times": {"this_property": ["Our DFT code, r²SCAN+U+rVV10 single point with electric field gradients (14 atoms, 108 k-points, spin-polarised): 19 s on 16 vCPUs (Intel Xeon).", "Our DFT code, r²SCAN+U+rVV10 single point (14 atoms, 108 k-points, spin-polarised): 7.9 min on 16 vCPUs (Intel Xeon).", "Together these used 2.2 vCPU-hours."]}}